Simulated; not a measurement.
{"formula": "InGa7As8", "space_group": "F-43m", "property": "a calculation that gave no result", "of": {"calculation": "a search for hops in a learned potential", "settings": {"ion": "As", "by": "interstitial"}}, "method": {"name": "a search for hops in a learned potential, for the crystal as relaxed in r²SCAN", "program": "UPET 0.3.1, and the DFT code"}, "structure": {"cell": {"a": 11.448}, "sites": [["In", "4a", 0, 0, 0], ["Ga", "4b", 0.5, 0.5, 0.5], ["Ga", "24g", 0.0001, 0.25, 0.25], ["As", "16e", 0.1298, 0.1298, 0.1298], ["As", "16e", 0.625, 0.625, 0.625]], "relaxed_in": "r²SCAN", "starting_structure": "an ordered model of a disordered alloy, made by putting other elements into a structure from the Materials Project or the Crystallography Open Database and relaxing it with the learned potential PET-OMat"}, "ground_state": {"method": "r²SCAN", "program": "dft", "energy_above_hull_meV_per_atom": 14, "magnetic_order": "none"}, "notes_on_the_results": {"notes": ["No barrier is given for interstitial As, since the search in the learned potential failed to reach the saddle of a hop that may decide the barrier, and a second search, in PET-OMat, gave no sound path either. So DFT had no sound path to calculate. The search ran in the learned potential PET-MAD, in a supercell of 64 atoms that repeats every 11.4 Å, with the crystal's lattice held. The interstitial and its saddles were then relaxed again in a cell of 256 atoms (19.8 Å), whose energies are given. The potential has no notion of charge. The interstitial can rest in several forms. Form A is a pair of As atoms 2.37 Å apart that share one As2 site. Form B, which is 0.10 eV lower, is at (0.20, 0.60, 0.30), with 1 Ga at 2.29 Å and 2 As at 2.44 Å. Form C, which is 0.11 eV lower, is at (0.10, 0.19, 0.31), with 1 Ga at 2.30 Å and 2 As at 2.40 Å (1 atom of Ga has moved 1.0 Å). Form D, which is 0.07 eV higher, is a pair of As atoms 2.37 Å apart that share one As2 site. Energies are counted from the interstitial's lowest form. The interstitial's lowest hops are one from form A to form A, of 1.89 Å along ⟨110⟩, with its saddle at 0.38 eV; one from form B to form D, in which 2 atoms move together, by 1.43 and 1.30 Å, at 0.40 eV; one from form A to form D, of 1.85 Å along ⟨110⟩, at 0.41 eV; one from form B to form A, in which 2 atoms move together, by 1.85 and 1.28 Å, at 0.42 eV; one from form D to form D, of 1.91 Å along ⟨110⟩, at 0.42 eV. Of 38 candidate hops, 15 were followed to a saddle, and 6 of those proved to be several hops in a row. As the potential relaxes them, without DFT, the hops that it followed to a saddle cross the crystal in all three directions at 0.49 eV, which is at best an upper limit. That figure doesn't count as a value. Halfway along, and roughly relaxed by the potential in the smaller cell, 3 hops whose saddles weren't reached lie at 0.18 eV, 0.26 eV and 0.40 eV. The search broke down there, so that is no result. Their bands had their highest images at 14.60 eV, 17.50 eV and 2.29 eV when given up, which is no result either. The search was then repeated with PET-OMat as the potential. As the potential relaxes them, without DFT, the hops that it followed to a saddle cross the crystal in all three directions at 0.52 eV, which fails a check and may be far off. That figure doesn't count as a value. Halfway along, and roughly relaxed by the potential in the smaller cell, 2 hops whose saddles weren't reached lie at 0.17 eV and 0.18 eV. The search broke down there, so that is no result. Their bands had their highest images at 4.59 eV and 8.15 eV when given up, which is no result either. Every barrier, place, length and energy here, but the perfect crystal's, comes from structures that the learned potential relaxed and DFT didn't. Fixed settings of the search for hops, unless a run says otherwise: BFGS relaxes the defect's forms to 0.015 eV/Å or for 150 steps, whichever comes first. A band starts with 5 to 9 images between its ends, and has springs of 1 eV/Å² and the improved tangent. FIRE moves it to 0.3 eV/Å or for 25 steps, and then, with its top image climbing and looser limits for the others, to 0.04 eV/Å or for 80 steps. A band that passes a resting place is split there. A top image that hasn't settled is then moved on its own, by BFGS. A hop is given up if its ends relax to other places, if over 0.12 eV/Å is left on its top image, or if an atom jumps over 2.2 Å between images. In a larger cell BFGS relaxes each form and saddle to 0.01 eV/Å or for 110 steps, with a saddle kept from moving along its band. Any band still running 120 minutes into the search is stopped, and so is any relaxation at 180 minutes. Within one search, any second potential only recalculates the energies, with no atom moved, and its figures aren't given here.", "The remaining notes are on the crystal's structure and ground state.", "At its size, the gap in r²SCAN is typically 20 to 40% too narrow, by our tests, and can be under half the real one."]}, "run_times": {"this_calculation": ["The learned potential PET-MAD, relaxations and nudged elastic bands for an interstitial's hops (65 atoms, at least 15 paths, minima and saddles relaxed again with 257 atoms): 37 min on 16 vCPUs (AMD EPYC).", "The learned potential PET-OMat, relaxations and nudged elastic bands for an interstitial's hops (65 atoms, at least 17 paths, minima and saddles relaxed again with 257 atoms): 40 min on 16 vCPUs (Intel Xeon).", "Together these used 21 vCPU-hours."]}}